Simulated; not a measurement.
{"formula": "HfNiSn", "space_group": "F-43m", "property": "point defect", "of": {"defect": "Sb on Sn's site"}, "method": {"name": "HSE06 supercell at one k-point, with the atoms held where r²SCAN left them after a search in PBEsol, and corrected for its size", "program": "VASP 6.6.1, with our DFT code for the band gap and the permittivities, and pydefect 0.10.1 for the correction"}, "notes": ["Charges from +1 to −1 were calculated, in a supercell of 48 atoms whose images lie 10.5 Å apart. There, at one mean-value k-point, away from Γ, VASP relaxed ten defect structures with PBEsol, and then, with r²SCAN, the best at each charge that the defect held. A relaxation stops, often at its first step in the second functional, once it is predicted to gain under 4 meV more in the first or 8 meV in the second, and that gain is counted. One that runs out of steps may have up to 50 meV left. The size correction (after Kumagai and Oba) uses a static permittivity of 23.", "Only the nearest neighbours are listed, so longer bonds may be left out.", "A shallow level's depth isn't the hybrid's own, since the model takes its mass and permittivity from the study in r²SCAN.", "The remaining notes are on the crystal's structure and ground state.", "In an intermetallic compound, boride, carbide or silicide of a transition metal, the gap in r²SCAN can be too wide as well as too narrow."], "caution": "Some of these results are doubtful; see the notes after them.", "structure": {"cell": {"a": 6.077}, "sites": [["Hf", "4a", 0, 0, 0], ["Ni", "4c", 0.25, 0.25, 0.25], ["Sn", "4b", 0.5, 0.5, 0.5]], "relaxed_in": "r²SCAN", "starting_structure": "a calculated one from the Materials Project"}, "values": {"host_band_gap_eV": 0.46, "stable_charges": [1, 0], "further_charges_may_be_stable": true, "transition_levels": [{"charges": "+1/0", "above_valence_band_eV": 0.45, "below_conduction_band_eV": 0.01, "kind": "shallow donor"}]}, "ground_state": {"method": "r²SCAN", "program": "our DFT code", "energy_above_hull_meV_per_atom": 0, "magnetic_order": "none"}, "notes_on_the_results": {"notes": ["VASP then ran HSE06 on two of the defect's structures and on the perfect cell, with the atoms held. Those are the states that were stable in r²SCAN or might become so, and the hybrid hasn't tested any other charge. The valence-band top is the perfect cell's highest level, moved by r²SCAN's step from its k-point to the true top, and the gap of 0.5 eV is HSE06's by our DFT code. These values leave out spin–orbit coupling, which narrows the ground state's gap by 0.07 eV.", "As the Fermi level rises through the gap, the defect's charge goes from +1 to 0. (+1/0) is shallow: no deeper state of its electron was found, and a hydrogen-like model with a calculated band mass of 0.55 free-electron masses binds it by roughly 0.014 eV. No negative state was found to be stable in the gap.", "Counting from the valence-band top, the study from r²SCAN's energies, in the same gap, has (+1/0) shallow, about 0.014 eV from the conduction-band bottom by a hydrogen-like model.", "At a charge of +1, it has 4 Ni at 2.61 Å and 6 Hf at 3.06 Å, where Sn had 4 Ni at 2.63 Å and 6 Hf at 3.04 Å.", "In HSE06 some of the charge is in a band at a charge of 0, so that state is left out.", "This method can miss carriers that trap themselves on low-spin Co in its oxides, so it may miss one on Ni here, and a shallow level may in truth be deep. At a charge of −1 the extra electrons spread widely from each of the search's usual starting structures that settled in PBEsol, whose conduction band lies too low. So four distorted starting structures were relaxed again at a k-point where that band lies 0.58 eV higher. None gave a settled structure with those electrons localised in the gap. A DX centre isn't ruled out.", "These further numbers aren't settled. A state at a charge of 0 isn't counted, since some of the charge is in a band. If it is counted, then by HSE06's own states, at +1 and 0, (+1/0) lies 0.07 eV below the conduction-band bottom. The energy of so spread an electron depends on the cell. At its one k-point, the perfect crystal's lowest empty level lies 0.20 eV above the conduction-band bottom, and the electron gains up to 0.15 eV by exchange with itself.", "The remaining notes are on the crystal's structure and ground state.", "Learned potentials relaxed some other structures of this formula and put them higher, and DFT didn't calculate them, so one may still be lower."], "on_the_method": {"known_error": "Twenty donors' levels were 0.13 eV from measured ones on average, but the eight deeper than 0.1 eV were 0.3 off and the worst 1.2."}}, "run_times": {"this_property": ["Our DFT code, r²SCAN single point (3 atoms, 6×6×6 k-mesh): 5 s on 4 vCPUs (AMD EPYC).", "Our DFT code, HSE06 single point with band energies (3 atoms, 7×7×7 k-mesh, bands at 2 k-points): 20 s on 16 vCPUs (AMD EPYC).", "Our DFT code, r²SCAN single point with band energies (3 atoms, 7×7×7 k-mesh, bands at 4 k-points): 5 s on 4 vCPUs (AMD EPYC).", "Our DFT code, r²SCAN DFPT Γ-point phonons, permittivity and Born charges with their ground state (3 atoms, 7×7×7 k-mesh, further k-points of its own for the field's response): 38 s on 4 vCPUs (Intel Xeon Platinum 8259CL).", "pydefect, finite-size charge corrections, 10 runs: 2 s each on 4 vCPUs (AMD EPYC), summing to 20 s.", "Its runs, timed or not, include those on the perfect crystal, and the semilocal search for the defect's structures."]}}